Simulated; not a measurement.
{"formula": "K2FeP2O7", "space_group": "P-42_1m", "property": "orbital make-up of the electronic states", "method": {"name": "r²SCAN+U (U = 2.5 eV on Fe), with Löwdin's projections of the states", "program": "our DFT code", "known_error": "In our tests on eleven compounds of Cr to Ni, VASP's U, which acts on other orbitals than our DFT code's, gave the d states 1 to 9 points more of the valence edge, in one made the lowest empty state another band's, and moved the d states' centre up by up to 0.4 eV and the anion's p down by up to 0.6 in the five where those were compared, while another choice of orbitals often changes a share by 10 to 60% of itself."}, "notes": ["Our DFT code projects the states on free atoms' orbitals, made orthogonal by Löwdin's method, and our own script averages over energy, so counts and shares are approximate.", "A shell's centre is the mean energy of the middle 80% of its filled states, over all its element's atoms, and its marks are the means around their 10% and 90% points. Its count includes its share of the bonds, so a formally empty shell has one too.", "Energies are from the valence-band top, and states are counted down to −12 eV, or −17 for K 3p. A shell may have gaps between its marks, so its centre is a mean and needn't be a level. Weight in a distant band can pull a mark far out, and the centre too.", "The U lowers the filled states of the shell that it acts on and raises the empty ones, so these figures depend on its size.", "The shares of the highest filled and the lowest empty state are means over any states that are degenerate with them. Those within 0.3 eV can differ, since a flatter band nearby can outweigh that state.", "The rest of the states lies in shells that aren't named, such as most elements' outer s, or in no orbital, as between the atoms. Most metals' empty p shells aren't projected on, so their neighbours' counts and shares take in part of that weight.", "The remaining notes are on the crystal's structure and ground state.", "In our tests on oxides, the gap in r²SCAN with a U missed measured ones by 0.5 eV on average, and was about as often too wide as too narrow.", "r²SCAN+U can choose the wrong magnetic order, or give one to a crystal that really has none."], "caution": "Some of these results are doubtful; see the notes after them.", "structure": {"cell": {"a": 8.118, "c": 5.511}, "sites": [["K", "4e", 0.1656, 0.6656, 0.4897], ["Fe", "2a", 0, 0, 0], ["P", "4e", 0.3665, 0.8665, 0.0389], ["O", "2c", 0, 0.5, 0.863], ["O", "4e", 0.3643, 0.8643, 0.7675], ["O", "8f", 0.0763, 0.2068, 0.8385]], "relaxed_in": "r²SCAN+U (U = 2.5 eV on Fe)", "starting_structure": "a measured one from the Crystallography Open Database"}, "values": {"filled_shells": {"K 3p": {"electrons_per_atom": 6.0, "centre_eV": -12.53, "lower_mark_eV": -12.6, "upper_mark_eV": -12.5}, "Fe 3d": {"electrons_per_atom": 6.2, "centre_eV": -3.29, "lower_mark_eV": -6.2, "upper_mark_eV": -0.3}, "P 3p": {"electrons_per_atom": 1.1, "centre_eV": -6.56, "lower_mark_eV": -10.2, "upper_mark_eV": -3.7}, "O 2p": {"electrons_per_atom": 5.1, "centre_eV": -4.29, "lower_mark_eV": -7.7, "upper_mark_eV": -2.1}}, "shares_within_0.3_eV_of_the_valence_band_top_percent": {"Fe 3d": 86, "O 2p": 10, "the rest": 3}, "shares_within_0.3_eV_of_the_conduction_band_bottom_percent": {"Fe 3d": 93, "O 2p": 4, "P 3p": 1, "the rest": 2}, "shares_of_the_highest_filled_state_percent": {"Fe 3d": 87, "O 2p": 10, "the rest": 3}, "shares_of_the_lowest_empty_state_percent": {"Fe 3d": 94, "O 2p": 4, "P 3p": 1, "the rest": 1}}, "ground_state": {"method": "r²SCAN+U", "program": "our DFT code", "energy_above_hull_meV_per_atom": 0, "magnetic_order": "antiferromagnetic"}, "notes_on_the_results": {"notes": ["What a shell has below the lowest energy that is counted, as in the 2s bands of N, O and F, is left out, so its count can be short. That limit may run through a band here, so the marks and centres of P 3p may depend on it.", "The highest energy at which K 3p holds most of the states is −12.43 eV, and the next band begins 0.85 eV above that.", "The remaining notes are on the crystal's structure and ground state.", "Learned potentials relaxed some other structures of this formula and put them higher, and DFT didn't calculate them, so one may still be lower.", "The electrons with a U may settle in several states, and this is the lowest that a search found in this cell."]}, "run_times": {"this_property": ["Our DFT code, r²SCAN+U single point with density of states (24 atoms, 45 k-points, 490-point k-mesh for the density of states, spin-polarised): 97 s on 16 vCPUs (AMD EPYC)."]}}